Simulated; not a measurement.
{"formula": "CaYPd4In2", "space_group": "P-6m2", "property": "surface energy and work function", "of": {"face": "(1 0 -1 0)", "terminations": ["half a plane of In, with CaPd2 at 1.32 Å beneath it as cut", "half a plane of In, with YPd2 at 1.32 Å beneath it as cut"]}, "method": {"name": "r²SCAN on a slab", "program": "dft", "known_error": "In our r²SCAN tests, work functions were 0.2 eV too low on average and up to 0.7 (37 faces of 16 crystals), and five elements' mean surface energies within 21% of measurement; compounds' are untested."}, "notes": ["The surface stress is rough: in our test on one face of a metal, it went from 0.8 to 1.9 N/m with the mesh and the thickness.", "The cut leaves half of one plane on each side, and a face that ends in a whole plane can have very different values.", "The cut breaks 14.6 Pd–In (2.74 to 2.76 Å), 7.3 Ca–In (3.47 Å), 7.3 Y–In (3.47 Å), 4.9 Ca–Pd (3.07 Å), 4.9 Pd–Pd (3.03 Å) and 4.9 Y–Pd (3.02 Å) bonds per nm², for the two new faces together.", "The slab's two sides differ, so its energy and stress are their means, and any pair of numbers is in the order of the terminations.", "The slab is bare and stoichiometric. A learned potential (PET-OMat) chose its cut and starting positions, from which r²SCAN relaxed it, with its middle held. A reconstruction may have been missed, and no other thickness was tried."], "structure": {"cell": {"a": 4.587, "c": 8.969}, "sites": [["Ca", "1a", 0, 0, 0], ["Y", "1d", "1/3", "2/3", 0.5], ["Pd", "2g", 0, 0, 0.3377], ["Pd", "2h", "1/3", "2/3", 0.1735], ["In", "2i", "2/3", "1/3", 0.2503]], "relaxed_in": "r²SCAN", "starting_structure": "a calculated one from the Open Quantum Materials Database", "slab": {"atoms": 48, "thickness_A": 11.9, "surface_cell": {"a": 8.97, "b": 9.17, "gamma": 90.0}}}, "values": {"mean_surface_energy_J_per_m2": 1.23, "work_function_eV": [3.74, 3.87], "mean_tensile_surface_stress_averaged_over_directions_N_per_m": 1.2, "outer_atoms_move_out_from_slab_middle_A": [{"In": -0.04}, {"In": -0.07}]}, "ground_state": {"method": "r²SCAN", "program": "dft", "energy_above_hull_meV_per_atom": 11, "magnetic_order": "none"}, "notes_on_the_results": {"notes": ["Another cut of this face gives 1.2 J/m², as the mean of its two sides."]}, "run_times": {"this_property": ["The learned potential PET-OMat, first guess at the structure, which DFT may not use (8 atoms): 9 s on 4 vCPUs (AMD EPYC).", "The learned potential PET-OMat, screening and relaxations of candidate slabs, 3 runs (at most 112 atoms): from 74 s (1 face) to 4.2 min (13 faces) on 16 vCPUs (AMD EPYC), summing to 7.3 min.", "r²SCAN relaxation in a fixed cell, 6 runs (cell with vacuum): from 17 s (16 atoms, 64 k-points, 4 steps) to 3.4 min (48 atoms, 16 k-points, 6 steps) on 16 vCPUs (Intel Xeon), summing to 11 min.", "r²SCAN single point, 9 runs: from 29 s (16 atoms, 144 k-points, cell with vacuum) to 2.9 min (48 atoms, 36 k-points, cell with vacuum) on 16 vCPUs, summing to 15 min.", "r²SCAN single point, 3 runs (8 atoms): from 25 s (1,152 k-points) to 3.1 min (1,296 k-points) on 4 vCPUs (Intel Xeon), summing to 5.6 min.", "Together these used 9.4 vCPU-hours.", "These runs were for 6 cuts of its faces together."]}}